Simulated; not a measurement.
{"formula": "Y3IrPtAl2Sn2", "space_group": "Amm2", "property": "electric field gradients and quadrupole couplings", "method": {"name": "r²SCAN", "program": "dft", "known_error": "These runs use's own PAW data, which differ from the ground state's."}, "notes": ["The gradients are for atoms at rest. Vzz is the tensor's principal value of largest size. A coupling is the size of eQVzz/h, for the isotope's tabulated quadrupole moment Q (Stone, IAEA, INDC(NDS)-0833, 2021). A site's number counts its element's sites in the structure's order.", "Spin–orbit coupling is left out, which can move the gradients at and beside Ir, Pt and Sn. In our tests it moved some heavy elements' by next to nothing, and Bi's in Bi₂Se₃ by over half.", "At Y1, Y2, Pt, Al and Sn, a coarser mesh of k-points may change the gradient by up to a quarter, or by 0.04 × 10²¹ V/m² where it is small.", "We haven't compared a gradient at Pt with measurement, so the known error doesn't cover it."], "structure": {"cell": {"a": 4.399, "b": 12.196, "c": 7.259}, "sites": [["Y", "2a", 0, 0, 0], ["Y", "4d", 0, 0.1875, 0.3911], ["Ir", "2a", 0, 0, 0.6308], ["Pt", "2b", 0.5, 0, 0.3531], ["Al", "4e", 0.5, 0.1076, 0.6848], ["Sn", "4e", 0.5, 0.1683, 0.0897]], "relaxed_in": "r²SCAN", "starting_structure": "a calculated one from the Open Quantum Materials Database"}, "values": {"sites": {"Y1": {"Vzz_1e21_V_per_m2": 2.4, "asymmetry": 0.73}, "Y2": {"Vzz_1e21_V_per_m2": -1.24, "asymmetry": 0.47}, "Ir": {"Vzz_1e21_V_per_m2": 22.5, "asymmetry": 0.42, "Vzz_axis": "along c (towards a neighbouring Y)", "isotope": "191Ir", "quadrupole_coupling_size_MHz": 443, "highest_NQR_line_MHz": 228}, "Pt": {"Vzz_1e21_V_per_m2": -3.89, "asymmetry": 0.13}, "Al": {"Vzz_1e21_V_per_m2": -3.01, "asymmetry": 0.4, "isotope": "27Al", "quadrupole_coupling_size_MHz": 10.7, "highest_NQR_line_MHz": 3.11}, "Sn": {"Vzz_1e21_V_per_m2": -15.4, "asymmetry": 0.28}}}, "ground_state": {"method": "r²SCAN", "program": "dft", "energy_above_hull_meV_per_atom": 99, "magnetic_order": "none"}, "notes_on_the_results": {"notes": ["By Löwdin's projections in the DFT code, Ir's d orbitals hold 8.17 electrons, and dxy + dx²−y² − (dxz + dyz)/2 − dz² is −0.05, with z along the axis of Vzz. These counts move charge from anions to cations, so they compare only between sites with like neighbours, and to about 0.03 electron. A positive imbalance makes Vzz more positive, but uneven p orbitals, which aren't counted, often outweigh it.", "The gradient at Pt is what is left of large parts that cancel.", "The gradient at Ir is less sure than the known error says."]}, "run_times": {"this_property": ["r²SCAN single point with electric field gradients (9 atoms, 2,112 k-points): 2.8 min on 4 vCPUs (Intel Xeon).", "r²SCAN single point with electric field gradients on a coarser k-mesh as a check (9 atoms, 960 k-points): 4.1 min on 4 vCPUs (Intel Xeon).", "r²SCAN single point (9 atoms, 448 k-points): 48 s on 4 vCPUs (AMD EPYC).", "Together these used 31 vCPU-minutes."]}}